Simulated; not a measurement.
{"formula": "BiMnIn2S6", "space_group": "P-1", "property": "band gap", "method": {"name": "HSE06, without phonons or spin–orbit coupling, but for the values that name the coupling", "program": "dft", "known_error": "In our tests on 44 magnetic insulators of 3d metals, HSE06 missed the measured gap, mostly an edge of absorption, by 0.7 eV on average, and was usually too wide."}, "notes": ["Whether the gap is direct is judged in the zone of the magnetic cell, which is twice as large as the crystal's primitive cell and folds its bands.", "HSE06 can hold up moments and open a false gap in a compound that is really a metal, as many with one d electron or a mixed valence are.", "That is with the moments along c, and is only an estimate, since a magnet's band edges may be other states in the two methods.", "The remaining notes are on the crystal's structure and ground state.", "r²SCAN can choose the wrong magnetic order, or give one to a crystal that really has none."], "caution": "The crystal's structure or ground state is in some doubt; see the notes after the results.", "structure": {"cell": {"a": 6.741, "b": 8.269, "c": 8.802, "alpha": 87.78, "beta": 81.29, "gamma": 83.08}, "sites": [["Bi", "2i", 0.2454, 0.0947, 0.403], ["Mn", "2i", 0.2494, 0.7383, 0.7705], ["In", "2i", 0.2073, 0.5875, 0.2599], ["In", "2i", 0.2909, 0.2312, 0.9151], ["S", "2i", 0.0739, 0.1247, 0.138], ["S", "2i", 0.1347, 0.4699, 0.7799], ["S", "2i", 0.1376, 0.7724, 0.4841], ["S", "2i", 0.3448, 0.0137, 0.7135], ["S", "2i", 0.3679, 0.7333, 0.0347], ["S", "2i", 0.4336, 0.3695, 0.3651]], "relaxed_in": "r²SCAN", "starting_structure": "a calculated one from the Alexandria database"}, "values": {"band_gap_eV": 0.74, "gap_type": "indirect", "least_direct_gap_eV": 0.93, "band_gap_with_spin_orbit_eV": 0.72}, "ground_state": {"method": "r²SCAN", "program": "dft", "energy_above_hull_meV_per_atom": 94, "band_gap_eV": 0.41, "band_gap_with_spin_orbit_eV": 0.38, "magnetic_order": "antiferromagnetic"}, "notes_on_the_results": {"notes": ["The gap with spin–orbit coupling is HSE06's, less the 0.02 eV that the coupling takes from the gap in r²SCAN on this structure.", "The coupling changes the ground state's gap by at most a third, and on average narrows its direct gaps by under a third of the least one, so the bands are taken not to be inverted by it.", "The remaining notes are on the crystal's structure and ground state.", "The crystal's relaxation began in space group C2/c with 20 atoms in the primitive cell, and didn't keep that symmetry.", "The ground state's band edges weren't searched for again with spin–orbit coupling, so its gap with that may be too wide."]}, "run_times": {"this_property": ["HSE06 single point with band energies, 2 runs (40 atoms, 6 k-points, bands at 9 k-points, spin-polarised): 92 s to 1.8 min each on 32 vCPUs (AMD EPYC).", "PBEsol+U single point, 2 runs (40 atoms, 4 k-points, spin-polarised): 13 to 14 s each on 4 vCPUs (AMD EPYC).", "PBEsol+U search for the lowest filling of the orbitals (40 atoms, 4 k-points, spin-polarised, light settings): 62 s on 4 vCPUs (AMD EPYC).", "Together these used 1.9 vCPU-hours."]}}